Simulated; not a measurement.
{"formula": "MnGeP2", "space_group": "I-42d", "property": "relaxed structure and ground state", "method": {"name": "HSEsol", "program": "dft", "in_general": "The crystal is relaxed with density functional theory in a plane-wave PAW code, using HSEsol, a hybrid of PBEsol with a quarter of exact exchange at short range, with spin. DFT starts from a learned potential's guess (PET-MAD or PET-OMat) where that lies near the starting structure, and from the starting structure too where the guess goes far. A few collinear magnetic orders are tried wherever a moment survives, and the relaxation keeps the starting symmetry unless such an order lowers it. All this is at 0 K, for perfectly ordered crystals, without zero-point energy, spin–orbit coupling, a Hubbard U or long-range dispersion forces. Here r²SCAN relaxes each crystal first and searches its magnetic orders. HSEsol then relaxes it again on a coarser k-mesh, and its energy is corrected to the usual mesh by the change that r²SCAN shows between the two. In HSE06, where we tested it, that leaves an error of about 2 meV per atom in an insulator, and up to 20 in a metal. Where both functionals give a crystal no moments and a gap of over 0.15 eV, and r²SCAN shows that the coarser mesh displaces its structure, that is corrected in the same way.", "caveats": ["HSEsol keeps HSE06's screening length, which HSE06's authors chose partly by its agreement with 13 solids' measured band gaps, and this crystal may have been among them."]}, "structure": {"cell": {"a": 5.591, "c": 10.521}, "sites": [["Mn", "4a", 0, 0, 0], ["Ge", "4b", 0, 0, 0.5], ["P", "8d", 0.269, 0.25, 0.125]], "relaxed_in": "HSEsol", "starting_structure": "a calculated one from the Alexandria database", "before_relaxation": {"space_group": "I-42d", "cell": {"a": 5.5, "c": 10.689}, "sites": [["Mn", "4a", 0, 0, 0], ["Ge", "4b", 0, 0, 0.5], ["P", "8d", 0.2387, 0.25, 0.125]]}}, "values": {"volume_Å3_per_atom": 20.56, "density_g_per_cm3": 3.83, "formation_energy_eV_per_atom": -0.286, "band_gap_eV": 1.87, "least_direct_gap_eV": 2.29, "magnetic_order": "antiferromagnetic", "net_spin_moment_μB_per_formula_unit": 0.0, "largest_atomic_spin_moment_μB": 4.14}, "notes_on_the_results": {"notes": ["Relaxed MnGeP₂: space group I-42d, 8 atoms in the primitive cell, 20.56 Å³ per atom, 3.83 g/cm³", "Neighbours: Mn has 4 P at 2.44 Å [MnP₄ tetrahedron, angles 107 to 115°]. Ge has 4 P at 2.31 Å [GeP₄ tetrahedron]. P has 2 Ge at 2.31 Å and 2 Mn at 2.44 Å. The shortest Mn–Mn distance is 3.84 Å, Mn–Ge 3.84 Å and Ge–Ge 3.84 Å.", "Formation energy: −0.286 eV per atom, from antiferromagnetic δ-Mn (space group Im-3m, not its usual form), Ge (space group Fd-3m) and black P (space group Cmce; measured enthalpies usually start from red P or else from white P, which lies higher).", "Magnetism: antiferromagnetic, with no net moment. Spins are opposed in all of the Mn–Mn pairs at 3.84 Å. The spins form alternating (001) layers, 2.6 Å apart. The moments within atomic spheres, whose radii are about 0.4 of each atom's shortest bond and so grow with it, are Mn ±4.14 μB. r²SCAN searched the magnetic orders from six collinear starts, and its best with opposed spins was then relaxed in HSEsol, as were parallel spins. In HSEsol it lies 135 meV per Mn below them. On HSEsol's own k-mesh, which can miss the band edges, the parallel state's gap is 0.42 eV, against this one's 1.87. In r²SCAN itself, the best order with opposed spins lies 198 meV per Mn below parallel spins. The parallel state has little or no gap there.", "r²SCAN had relaxed the crystal to 20.58 Å³ per atom.", "Band gap (HSEsol): 1.87 eV, indirect, from Γ to the zone-boundary point k = (0, 0, 1). The least direct gap is 2.29 eV, at a point near k = (0.19, 0.05, 1). On this structure r²SCAN's gap is 1.21 eV, and its least direct gap is 1.45 eV. Here k is in the reciprocal axes of the conventional cell."]}, "run_times": {"this_calculation": ["The learned potential PET-OMat, first guess at the structure, which DFT may not use (8 atoms): 13 s on 4 vCPUs (AMD EPYC).", "r²SCAN single point, 11 runs (8 atoms, spin-polarised): from 8 s (32 k-points) to 24 s (600 k-points) on 4 vCPUs, summing to 2.5 min.", "r²SCAN single point, 4 runs (16 atoms, spin-polarised, light settings): from 7 s to 25 s (both of those: 128 k-points) on 16 vCPUs, summing to 54 s.", "r²SCAN relaxation (8 atoms, 245 k-points, spin-polarised, 6 steps): 8 s on 16 vCPUs (AMD EPYC).", "r²SCAN relaxation (8 atoms, 75 k-points, spin-polarised, 5 steps): 11 s on 4 vCPUs (AMD EPYC).", "HSEsol single point, 4 runs (8 atoms, 32 k-points, spin-polarised): 30 to 89 s each on 16 vCPUs, summing to 3.1 min.", "HSEsol relaxation, 2 runs (8 atoms, 32 k-points, spin-polarised, 4 steps): 3.9 to 4.5 min each on 16 vCPUs.", "r²SCAN single point with band energies (8 atoms, 245 k-points, bands at 84 k-points, spin-polarised): 46 s on 16 vCPUs (Intel Xeon).", "r²SCAN single point with band energies, 2 runs (8 atoms, 245 k-points, spin-polarised): 17 s (bands at 17 k-points) and 20 s (bands at 33 k-points) on 4 vCPUs (AMD EPYC).", "HSEsol single point with band energies (8 atoms, 75 k-points, bands at 4 k-points, spin-polarised): 1.7 min on 16 vCPUs (Intel Xeon).", "Together these used 4.3 vCPU-hours."]}}